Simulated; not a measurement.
{"formula": "TlFeNpO6", "space_group": "P-31c", "property": "Bader charges", "method": {"name": "r²SCAN+U (U = 2.5 eV on Fe and 1 eV on Np), with Bader's analysis of the density", "program": "our DFT code", "known_error": "In our tests on over 100 crystals, our DFT code's and VASP's mean charges of an element differed by 0.01 e in the median, and by about 0.3 e at most, in perchlorates, where our DFT code's match a calculation with all the electrons."}, "notes": ["A Bader charge is not an oxidation state: in a salt it's usually smaller, and in an alloy it also counts how the atoms share the space.", "Our own script averages the atoms' charges, and gives any maximum of the density on a bond between two like atoms of a non-metal or metalloid to those atoms.", "The values leave out spin–orbit coupling.", "The remaining notes are on the crystal's structure and ground state.", "The ground state's moments on neptunium are the spins alone, without the orbital moments that spin–orbit coupling brings. The real moments on neptunium, and their order, may be quite different, or they may vanish.", "In our tests on oxides, the gap in r²SCAN with a U missed measured ones by 0.5 eV on average, and was about as often too wide as too narrow.", "With spin–orbit coupling a gap in r²SCAN+U is usually too narrow, so it needn't be nearer the real one than the gap without.", "r²SCAN+U can choose the wrong magnetic order, or give one to a crystal that really has none."], "caution": "The crystal's structure or ground state is in some doubt; see the notes after the results.", "structure": {"cell": {"a": 5.36, "c": 9.463}, "sites": [["Tl", "2b", 0, 0, 0], ["Fe", "2c", "1/3", "2/3", 0.25], ["Np", "2d", "2/3", "1/3", 0.25], ["O", "12i", 0.0051, 0.3554, 0.1358]], "relaxed_in": "r²SCAN+U (U = 2.5 eV on Fe and 1 eV on Np)", "starting_structure": "a calculated one from the Alexandria database"}, "values": {"mean_charges_e": {"Tl": 1.74, "Fe": 1.92, "Np": 2.83, "O": -1.08}, "mean_basin_volumes_Å3": {"Tl": 15.9, "Fe": 7.7, "Np": 14.0, "O": 13.4}}, "ground_state": {"method": "r²SCAN+U", "program": "our DFT code", "energy_above_hull_meV_per_atom": 54, "magnetic_order": "antiferromagnetic", "kind_of_order_is_decided_in_this_method": false}, "notes_on_the_results": {"notes": ["The remaining notes are on the crystal's structure and ground state.", "The magnetic order is undecided, since the lowest states are too close to rank with confidence.", "In its magnetic order, a distortion strains the crystal by up to 0.9% and shifts atoms by up to 0.05 Å, which is averaged out in the structure that is given.", "The ground state's band edges weren't searched for again with spin–orbit coupling, so its gap with that may be too wide."]}, "run_times": {"this_property": ["Our DFT code, r²SCAN+U single point with Bader charges (36 atoms, 96 k-points, spin-polarised): 36 s on 16 vCPUs (AMD EPYC)."]}}